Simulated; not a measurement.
{"formula": "Sc(BF4)3", "space_group": "P6_3/m", "property": "elastic stiffness", "method": {"name": "r²SCAN, from the stresses under strains of about 1% with the atoms relaxed, at 0 K", "program": "dft", "known_error": "In our tests of r²SCAN on semiconductors and insulators without moments, the bulk modulus was typically 6% from the measured one (167 crystals), and the shear modulus 4%, mostly too high (57)."}, "notes": ["The constants are the independent ones, in Voigt's notation, with x along a and y in the plane of a and b.", "The first three moduli are a polycrystal's, as Hill's means of Reuss's and Voigt's bounds, and they give the sound speeds and the Debye temperature. The hydrostatic bulk modulus is a single crystal's, in the limit of zero pressure. The minimum conductivity is Cahill's estimate of what vibrations alone would carry in the same solid fully disordered, at high temperature, and isn't the crystal's.", "An elastically stable crystal can still have unstable vibrations.", "The remaining notes are on the crystal's structure and ground state.", "The gap of a halide in r²SCAN is typically 25 to 35% too narrow, by our tests."], "caution": "Some of these results are doubtful; see the notes after them.", "structure": {"cell": {"a": 8.868, "c": 5.21}, "sites": [["Sc", "2c", "1/3", "2/3", 0.25], ["B", "6h", 0.3902, 0.095, 0.25], ["F", "6h", 0.0274, 0.4731, 0.25], ["F", "6h", 0.2194, 0.0291, 0.25], ["F", "12i", 0.2083, 0.7382, 0.5301]], "relaxed_in": "r²SCAN", "starting_structure": "a calculated one from the Alexandria database"}, "values": {"bulk_modulus_GPa": 31.9, "shear_modulus_GPa": 19.3, "young_modulus_GPa": 48.1, "poisson_ratio": 0.25, "elastically_stable": true, "elastic_constants_GPa": {"C11": 35.8, "C12": 13.6, "C13": 38.8, "C33": 123, "C44": 34.5}, "density_g_per_cm3": 2.86, "hydrostatic_bulk_modulus_GPa": 21.8, "bulk_modulus_bounds_GPa": [21.8, 41.9], "shear_modulus_bounds_GPa": [15.6, 22.9], "universal_anisotropy_index": 3.3, "bulk_over_shear_modulus": 1.65, "young_moduli_along_x_y_z_GPa": [23.5, 23.5, 62.4], "linear_compressibilities_along_x_y_z_per_TPa": [27.4, 27.4, -9.16], "longitudinal_sound_speed_km_per_s": 4.49, "transverse_sound_speed_km_per_s": 2.6, "mean_sound_speed_km_per_s": 2.88, "debye_temperature_K": 385, "minimum_lattice_thermal_conductivity_W_per_m_K": 1.1}, "ground_state": {"method": "r²SCAN", "program": "dft", "energy_above_hull_meV_per_atom": 3, "magnetic_order": "none"}, "notes_on_the_results": {"notes": ["The crystal is so anisotropic that its polycrystal's moduli are only a rough guide."]}, "run_times": {"this_property": ["r²SCAN relaxation in a fixed cell for the elastic constants, 5 runs (32 atoms, 96 k-points): from 11 s (2 steps) to 48 s (5 steps) on 16 vCPUs, summing to 2.0 min."]}}